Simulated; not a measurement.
{"formula": "MgGa12Al7", "space_group": "R-3", "property": "relaxed structure and formation energy", "method": {"name": "r²SCAN", "program": "dft", "known_error": "On alloys and other crystals with few anions or none in our tests, it missed measured formation enthalpies by 0.05 eV per atom and volumes by 1.5% on average. Its competing phases and elements may have used any of our builds. Put on one zero, their energies agreed within 0.13 meV per atom in nine of ten, but about one magnetic run in fifty ended in another state."}, "notes": ["DFT took every step of the relaxation. No distortion of lower symmetry was looked for, except any that an order of spins or orbitals brings, so the crystal may be unstable against one.", "The hull is built from a list of measured and predicted phases of these elements, in the same method. Most of those were relaxed by a learned potential and then loosely by DFT, which in a few left the potential's cell as it was.", "The states at the Fermi level are averaged over about 0.1 eV.", "A label such as Ga1 counts that element's sites, in the structure's order.", "The formation energy is relative to hcp Mg, α-Ga and fcc Al.", "Our list of phases has no other structure of this formula, so none was compared."], "caution": "Some of these results are doubtful; see the notes after them.", "structure": {"cell": {"a": 11.559, "c": 9.378}, "sites": [["Mg", "3a", 0, 0, 0], ["Ga", "18f", 0.0452, 0.2542, 0.4256], ["Ga", "18f", 0.0568, 0.5493, 0.6588], ["Al", "3b", 0, 0, 0.5], ["Al", "18f", 0.0075, 0.1461, 0.7477]], "relaxed_in": "r²SCAN", "before_relaxation": {"source": "a calculated one from the Alexandria database", "space_group": "R-3", "cell": {"a": 11.764, "c": 9.408}, "sites": [["Mg", "3a", 0, 0, 0], ["Ga", "18f", 0.0345, 0.2541, 0.4283], ["Ga", "18f", 0.0576, 0.554, 0.6445], ["Al", "3b", 0, 0, 0.5], ["Al", "18f", 0.0006, 0.1409, 0.7447]]}}, "values": {"formation_energy_eV_per_atom": 0.099, "energy_above_hull_meV_per_atom": 123, "cohesive_energy_eV_per_atom": 2.95, "band_gap_eV": 0.0, "states_at_fermi_level_per_eV_per_atom": 0.35, "unenhanced_sommerfeld_coefficient_mJ_per_K2_per_mol_of_atoms": 0.82, "density_g_per_cm3": 4.82, "volume_Å3_per_atom": 18.08, "magnetic_order": "none", "dimensions_of_bonding": 3, "is_polar": false, "nearest_neighbours_Å": {"Ga–Al": 2.59, "Mg–Ga": 2.78}, "neighbours": {"Mg": "6 Ga at 2.78 Å and 6 Al at 2.88 Å [cuboctahedron]", "Ga1": "5 Al at 2.71 to 3.21 Å and 6 Ga at 2.79 to 3.14 Å", "Ga2": "3 Al (1 at 2.59, 1 at 2.82 and 1 at 2.88 Å), 1 Mg at 2.78 Å and 6 Ga at 2.78 to 3.22 Å", "Al1": "6 Ga at 2.80 Å and 6 Al at 2.85 Å [icosahedron]", "Al2": "7 Ga at 2.59 to 3.21 Å, 3 Al at 2.85 Å and 1 Mg at 2.88 Å"}, "lowest_mixture_of_other_formulas": [{"formula": "Ga", "share_of_atoms": 0.475}, {"formula": "Al", "share_of_atoms": 0.35}, {"formula": "Mg2Ga5", "space_group": "I4/mmm", "share_of_atoms": 0.175, "formation_energy_eV_per_atom": -0.137, "structure_is_from": "the Materials Project"}], "energy_above_that_mixture_meV_per_atom": 123, "lower_form_from_a_second_start": {"space_group": "R-3", "cell": {"a": 11.174, "c": 10.158}, "sites": [["Mg", "3a", 0, 0, 0], ["Ga", "18f", 0.056, 0.2506, 0.4144], ["Ga", "18f", 0.0499, 0.545, 0.6833], ["Al", "3b", 0, 0, 0.5], ["Al", "18f", 0.0163, 0.1519, 0.7647]]}}, "notes_on_the_results": {"notes": ["Started from a learned potential's guess instead, DFT relaxes the crystal into another form, with space group R-3 and 18.31 Å³ per atom, which is 4 meV per atom lower.", "Neighbours in that form: Mg has 6 Ga at 2.76 Å and 6 Al at 2.88 Å [cuboctahedron]. Ga1 has 4 Al at 2.69 to 3.02 Å and 6 Ga at 2.74 to 3.21 Å. Ga2 has 3 Al (1 at 2.56, 1 at 2.74 and 1 at 2.99 Å), 5 Ga (1 at 2.74, 3 at 2.77 and 1 at 3.21 Å) and 1 Mg at 2.76 Å. Al1 has 6 Ga at 2.69 Å and 6 Al at 3.14 Å [distorted icosahedron]. Al2 has 6 Ga at 2.56 to 3.02 Å, 3 Al (2 at 2.80 and 1 at 3.14 Å) and 1 Mg at 2.88 Å.", "The other values and the later notes are of the crystal, and not of that form.", "No moments survive from a start with parallel spins."]}, "run_times": {"relaxation_and_ground_state": ["The learned potential PET-MAD, first guess at the structure, which DFT may not use (20 atoms): 13 s on 4 vCPUs (AMD EPYC).", "r²SCAN single point, 4 runs (20 atoms): from 23 s (3×3×3 k-mesh, spin-polarised) to 31 s (100 k-points, light settings) on 4 vCPUs (Intel Xeon), summing to 1.9 min.", "r²SCAN single point, 4 runs (20 atoms): from 5 s (100 k-points, spin-polarised, light settings) to 9 s (275 k-points) on 16 vCPUs (AMD EPYC), summing to 28 s.", "r²SCAN relaxation, 4 runs (20 atoms): from 8 s (5×5×5 k-mesh, 4 steps) to 20 s (275 k-points, 6 steps) on 16 vCPUs, summing to 53 s.", "r²SCAN single point with band energies (20 atoms, 162 k-points, bands at 136 k-points): 22 s on 16 vCPUs (AMD EPYC).", "Together these used 36 vCPU-minutes."]}}